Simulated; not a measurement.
{"formula": "Mg2GeO4", "space_group": "Fddd", "property": "electronic permittivity and Born charges", "method": {"name": "HSE06 perturbation theory, with the ions held, on the structure from r²SCAN", "program": "dft", "known_error": "In our tests of HSE06 on 19 crystals without moments, the electronic permittivity was typically 2% from the measured one, and at worst 35% too low."}, "notes": ["The indices and the reflectance, at normal incidence, hold well below the gap and above the vibrations, and the polarisability is by Clausius and Mossotti's relation. A single permittivity is a mean over directions, and the single index and the reflectance follow from the mean electronic permittivity. The principal indices are listed lowest first, and the birefringence is their spread.", "Tensors have x along a and y in the plane of a and b, and a Born tensor is that of the atom at its site's listed position, with a row for each direction of the field.", "The remaining notes are on the crystal's structure and ground state.", "The gap in r²SCAN is typically 20 to 30% too narrow, by our tests."], "caution": "Some of these results are doubtful; see the notes after them.", "structure": {"origin_choice": 2, "cell": {"a": 5.995, "b": 9.602, "c": 10.804}, "sites": [["Mg", "16f", 0.125, 0.4314, 0.125], ["Ge", "8a", 0.125, 0.125, 0.125], ["O", "32h", 0.0343, 0.2529, 0.4572]], "relaxed_in": "r²SCAN", "starting_structure": "a calculated one from the Alexandria database"}, "values": {"electronic_permittivity": 2.99, "refractive_index": 1.73, "principal_refractive_indices": [1.695, 1.724, 1.767], "birefringence": 0.072, "reflectance_below_the_gap": 0.071, "electronic_polarisability_Å3_per_formula_unit": 7.4, "electronic_permittivity_tensor": [[2.97, 0, 0], [0, 3.12, 0], [0, 0, 2.87]], "born_charges_e": [{"site": "Mg", "mean": 2.16, "tensor": [[2.23, 0, -0.03], [0, 2.11, 0], [-0.06, 0, 2.14]]}, {"site": "Ge", "mean": 2.91, "tensor": [[2.73, 0, 0], [0, 3.21, 0], [0, 0, 2.8]]}, {"site": "O", "mean": -1.81, "tensor": [[-1.8, 0.28, -0.16], [0.27, -1.85, 0.03], [-0.21, 0.09, -1.77]]}]}, "measured": ["Measured on Mg2GeO4 (Fd-3m): refractive index 1.769 (powder, at 589 nm, grain immersion in white light).", "Measured on Mg2GeO4 (spinel, Fd-3m): refractive index 1.768 (at 589 nm)."], "ground_state": {"method": "r²SCAN", "program": "dft", "energy_above_hull_meV_per_atom": 127, "magnetic_order": "none"}, "notes_on_the_results": {"notes": ["Those differ slightly, which adds to the error of any difference between the runs, and can by itself fail a check.", "The field's first k-mesh was too coarse, so HSE06's response is from a finer one.", "The structure's stability wasn't tested in HSE06. In r²SCAN a vibration at Γ is imaginary, at 52i cm⁻¹.", "The remaining notes are on the crystal's structure and ground state.", "The crystal lies 127 meV per atom above another structure of this formula, a measured one (COD 9010486) in space group Fd-3m."]}, "run_times": {"this_property": ["HSE06 single point (14 atoms, 16 k-points): 6 s on 16 vCPUs (Intel Xeon).", "HSE06 DFPT permittivity and Born charges with their ground state (14 atoms, 16 k-points): 3.0 min on 16 vCPUs (Intel Xeon).", "HSE06 DFPT permittivity and Born charges with their ground state (14 atoms, 4×4×4 k-mesh, further k-points of its own for the field's response): 68 s on 16 vCPUs (Intel Xeon).", "Together these used 69 vCPU-minutes."]}}